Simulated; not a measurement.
{"formula": "AuGeF6", "space_group": "P-1", "property": "effective masses", "method": {"name": "r²SCAN+rVV10 without spin–orbit coupling or phonons, as the bare bands' conductivity masses, averaged over each edge's carriers at 300 K", "program": "The DFT code and BoltzTraP2 26.3.1", "known_error": "We have no test on magnets or on bands as narrow as its electrons' and holes', whose masses depend strongly on the functional, and whose real carriers often hop as small polarons."}, "notes": ["A carrier's mass is the harmonic mean over directions.", "The distance to the next band is the least at one k-point, among the states within 0.1 eV of the edge.", "Spin–orbit coupling on its heavy atoms can change the masses markedly.", "The moments are held in their order, which a real crystal may have lost at 300 K. Another order, even of nearly the same energy, can halve or double a heavy mass.", "Values are capped at 50 mₑ. A heavier mass is only rough, and the interpolation's noise can make it far too light.", "The remaining notes are on the crystal's structure and ground state.", "Without a U, the gap in r²SCAN+rVV10 of a compound with moments on an open d shell can be several times too narrow.", "With spin–orbit coupling a gap in r²SCAN+rVV10 is usually too narrow, so it needn't be nearer the real one than the gap without.", "r²SCAN+rVV10 can choose the wrong magnetic order, or give one to a crystal that really has none."], "caution": "Some of these results are doubtful; see the notes after them.", "structure": {"cell": {"a": 4.89, "b": 5.039, "c": 5.246, "alpha": 112.45, "beta": 91.29, "gamma": 117.49}, "sites": [["Au", "1a", 0, 0, 0], ["Ge", "1f", 0.5, 0, 0.5], ["F", "2i", 0.1396, 0.6318, 0.3044], ["F", "2i", 0.2952, 0.1719, 0.7411], ["F", "2i", 0.4416, 0.181, 0.2735]], "relaxed_in": "r²SCAN+rVV10", "starting_structure": "a calculated one from the Alexandria database"}, "values": {"electron_mass_mₑ": 44, "electron_masses_by_direction_mₑ": {"along a": 18, "at 6° from c": "over 50", "at 6° from the normal to the ac plane": "over 50"}, "electron_mass_within_layers_mₑ": 30, "electron_density_of_states_mass_mₑ": 24, "effective_density_of_conduction_states_at_300_K_per_cm3": 2.9e+21, "distance_to_the_next_conduction_band_of_its_spin_eV": 1.57, "hole_mass_mₑ": "over 50", "hole_masses_by_direction_mₑ": {"at 18° from a": "over 50", "at 14° from c": "over 50", "at 14° from the normal to the ac plane": "over 50"}, "hole_mass_within_layers_mₑ": "over 50", "hole_density_of_states_mass_mₑ": 29, "effective_density_of_valence_states_at_300_K_per_cm3": 3.9e+21, "distance_to_the_next_valence_band_of_its_spin_eV": 0.28}, "ground_state": {"method": "r²SCAN+rVV10", "program": "dft", "energy_above_hull_meV_per_atom": 0, "magnetic_order": "antiferromagnetic"}, "notes_on_the_results": {"notes": ["Electrons: 17.5 mₑ along a, 100 at 6° from c and 520 at 6° from the normal to the ac plane, with a harmonic mean of 43.6. Within the layers the mass runs from 17.5 mₑ along a to 100 at 2° from c, with a harmonic mean of 30.0, or 25.9 with the heavier counted as 50. Their density-of-states mass, with all bands and valleys, is 23.9 mₑ. At the edge's own wavevector, the next band of its spin lies 3.66 eV higher. Among the states within 0.1 eV of the edge, that vertical distance falls to about 1.57 eV.", "Holes: 53 mₑ at 18° from a, 98 at 14° from c and 290 at 14° from the normal to the ac plane, with a harmonic mean of 92. Within the layers the mass runs from 55 mₑ at 11° from a to 99 at 13° from c, with a harmonic mean of 71. Their density-of-states mass, with all bands and valleys, is 28.9 mₑ. At the edge's own wavevector, the next band of its spin lies 0.30 eV lower. Among the states within 0.1 eV of the edge, that vertical distance falls to about 0.28 eV.", "The gap of these bands, 1.58 eV, is well under HSE06's, 3.18, so their edges may be other states than the real ones, or have other shapes.", "The magnetic cell is twice as large as the crystal's primitive cell. That folds the bands, so the next band can be the same one, brought from another wavevector."]}, "run_times": {"this_property": ["r²SCAN+rVV10 single point with band energies, 5 runs (16 atoms, 216 k-points, spin-polarised): from 20 s (bands at 1 k-point) to 48 s (bands at 320 k-points) on 16 vCPUs (AMD EPYC), summing to 3.1 min.", "BoltzTraP2, band interpolation and Boltzmann transport (16 atoms, 6 bands, 153 irreducible k-points): 5 s on 4 vCPUs (Intel Xeon).", "Together these used 50 vCPU-minutes."]}}